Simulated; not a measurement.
{"formula": "RbCaBiBr6", "space_group": "P312", "property": "band gap under pressure", "method": {"name": "r²SCAN+rVV10, from cells of slightly less and more volume with the shape and atoms relaxed, at 0 K", "program": "dft", "known_error": "In our tests of r²SCAN on nine mostly stiff crystals without moments, the gap's dE/d ln V was on average 1.0 eV from the measured one and its dE/dP 7 meV per GPa, though a soft crystal's error per GPa can be many times that."}, "notes": ["The slopes leave out spin–orbit coupling, which can change them.", "The remaining notes are on the crystal's structure and ground state.", "Without spin–orbit coupling, the gap in r²SCAN+rVV10 of a compound of Pb, Bi or Po can be far wider than the real one, as it is in PbTe and Bi₂Te₃.", "With spin–orbit coupling a gap in r²SCAN+rVV10 is usually too narrow, so it needn't be nearer the real one than the gap without."], "structure": {"cell": {"a": 7.457, "c": 7.11}, "sites": [["Rb", "1a", 0, 0, 0], ["Ca", "1d", "1/3", "2/3", 0.5], ["Bi", "1f", "2/3", "1/3", 0.5], ["Br", "6l", 0.3758, 0.0017, 0.7344]], "relaxed_in": "r²SCAN+rVV10", "starting_structure": "a calculated one from the Alexandria database"}, "values": {"gap_slope_with_pressure_meV_per_GPa": -123, "gap_slope_with_log_volume_eV": 1.53, "least_direct_gap_slope_with_log_volume_eV": 1.45, "hydrostatic_bulk_modulus_GPa": 12.4}, "ground_state": {"method": "r²SCAN+rVV10", "program": "dft", "energy_above_hull_meV_per_atom": 17, "band_gap_eV": 3.86, "band_gap_with_spin_orbit_eV": 2.75, "magnetic_order": "none"}, "notes_on_the_results": {"notes": ["With 2% less and more volume (steps of 0.02 in ln V), and the shape and atoms relaxed, the pressure changes by +0.27 and −0.23 GPa, which is a bulk modulus of 12.4 GPa. Each 1% of volume changes a by 0.08% and c by 0.84%.", "The r²SCAN+rVV10 gap changes by −29 meV when squeezed and by +32 meV when stretched, so dE/d ln V is 1.53 eV and dE/dP is −123.1 meV per GPa.", "The least direct gap changes by −27 meV when squeezed and by +31 meV when stretched, so its dE/d ln V is 1.45 eV and its dE/dP is −117.0 meV per GPa."]}, "run_times": {"this_property": ["r²SCAN+rVV10 relaxation in a fixed cell, 5 runs (9 atoms, 150 k-points): from 10 s (1 step) to 41 s (4 steps) on 16 vCPUs (Intel Xeon), summing to 93 s.", "r²SCAN+rVV10 single point with band energies, 3 runs (9 atoms, 36 k-points): from 13 s (bands at 18 k-points) to 20 s (bands at 28 k-points) on 4 vCPUs (Intel Xeon), summing to 49 s.", "Together these used 28 vCPU-minutes."]}}